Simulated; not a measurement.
{"material": "amorphous Al₅₅Sc₃₅Si₁₀ oxide", "nominal_atomic_percent": {"Al": 21.57, "O": 60.78, "Sc": 13.73, "Si": 3.92}, "how_its_cells_were_made": "The learned potential PET-MAD-S 1.6 cooled 6 melts of about 102 atoms (starting temperature 3100 to 3600 K) at 68 to 80 K/ps, with its pressure corrected to DFT's, to 45% of their starting temperature, and then to 300 K in a few ps. VASP, in r²SCAN+rVV10 without spin, then relaxed each glass's atoms and volume at 0 K. Springs kept the hot anions from pairing. So fast a quench leaves more disorder than a real glass has, and the composition may really crystallise or unmix.", "cell": "Number 6 of 6. One cell's values scatter about the glass's.", "atoms_in_the_cell": {"Al": 22, "O": 62, "Sc": 14, "Si": 4}, "structure": {"method": "A learned potential's quench, last relaxed in r²SCAN+rVV10 by our DFT code.", "cubic_cell_side_angstrom": 10.607, "positions_angstrom": {"Al": [[9.59, 9.12, 0.58], [10.16, 1.65, 0.33], [6.75, 5.79, 0.88], [0.91, 2.39, 3.65], [3.28, 3.53, 3.95], [7.83, 7.36, 5.16], [4.12, 7.99, 7.51], [1.17, 1.29, 8.76], [8.99, 6.81, 2.22], [5.2, 9.68, 5.28], [9.77, 6.59, 9.88], [8.86, 2.01, 7.86], [8.3, 10.22, 5.25], [7.12, 0.49, 0.68], [3.48, 4.88, 1.17], [4.78, 5.83, 9.33], [2.51, 2.23, 1.02], [0.94, 4.16, 9.74], [6.65, 3.66, 9.31], [3.62, 1.63, 5.83], [1.43, 10.29, 1.72], [6.24, 1.94, 5.13]], "O": [[5.22, 5.31, 1.97], [4.2, 3.09, 6.78], [7.11, 4.11, 0.32], [4.28, 8.29, 5.82], [9.91, 1.21, 9.06], [3.54, 6.22, 10.49], [6.2, 6.57, 10.01], [7.85, 9.43, 0.7], [1.32, 1.44, 10.55], [10.36, 10.55, 1.15], [8.01, 3.4, 3.07], [5.5, 0.63, 6.19], [3.51, 3.33, 2.18], [7.49, 1.01, 4.48], [8.7, 5.99, 0.59], [4.48, 6.26, 7.67], [1.38, 8.73, 5.75], [5.11, 9.09, 8.46], [8.48, 0.54, 6.87], [7.24, 2.18, 8.57], [6.02, 0.3, 9.94], [1.54, 4.15, 3.65], [4.93, 4.06, 9.42], [7.69, 9.32, 8.5], [8.4, 1.65, 0.89], [1.56, 9.22, 3.1], [8.44, 5.78, 5.94], [6.92, 4.81, 7.92], [6.33, 6.22, 4.67], [9.06, 8.65, 6.06], [4.23, 4.96, 4.44], [10.48, 2.46, 2.08], [2.24, 9.32, 0.43], [10.09, 3.47, 10.36], [6.8, 3.49, 5.6], [7.11, 7.07, 2.09], [4.43, 9.91, 3.7], [9.95, 8.37, 9.62], [4.68, 2.17, 4.31], [0.81, 10.53, 7.61], [4.43, 7.4, 3.2], [5.01, 8.9, 0.7], [1.4, 3.1, 8.36], [10.06, 5.33, 2.69], [9.2, 6.01, 8.4], [6.27, 0.35, 2.19], [1.26, 6.79, 4.12], [10.01, 2.39, 4.57], [2.49, 3.78, 0.01], [9.52, 10.26, 3.96], [3.9, 1.18, 0.68], [6.85, 9.01, 4.97], [2.09, 5.87, 1.87], [3.05, 0.02, 6.13], [3.06, 1.03, 8.66], [2.03, 1.21, 2.5], [0.79, 5.93, 9.95], [2.61, 8.68, 8.06], [9.15, 3.6, 7.12], [2.3, 2.32, 4.88], [10.31, 7.82, 1.51], [8.95, 7.41, 3.84]], "Sc": [[6.54, 0.24, 8.04], [8.95, 3.89, 1.35], [8.72, 3.88, 4.8], [2.86, 8.28, 4.22], [9.52, 9.47, 7.85], [5.88, 8.82, 2.41], [8.88, 1.4, 3.05], [5.43, 4.78, 6.27], [3.41, 2.94, 8.64], [6.48, 8.58, 9.93], [10.56, 8.57, 4.29], [1.89, 7.32, 0.4], [4.45, 1.01, 2.59], [3.88, 10.19, 10.03]], "Si": [[8.46, 5.07, 7.4], [2.0, 9.67, 6.9], [5.17, 6.0, 3.51], [1.03, 5.58, 3.11]]}}, "density": {"method": "The volume that VASP's r²SCAN+rVV10 gave after the learned potential's quench.", "known_error": "It was 4% from the measured density (root mean square) in 45 oxide glasses and dense films.", "g_per_cm3": 3.24}, "thermal_conductivity": {"method": "Calculated by the harmonic theory of Allen and Feldman, in r²SCAN+rVV10 without spin, by our plane-wave PAW DFT code. That relaxed the cell's atoms again at its volume, to 0.003 eV/Å, and found its force constants by perturbation theory, at 500 eV and Γ. They were interpolated to 4×4×4 wavevectors, with the long-ranged forces of the Born charges. A mode's diffusivity sums its couplings to the others by the heat flux, and we gave that sum's delta function a Gaussian's standard deviation of 1.4 meV, which is four spacings of the lower half of the modes. The modes have Bose–Einstein statistics, and the structure is frozen at every temperature. Anharmonicity, the long free paths of sound waves, any electrons' heat and a film's interfaces are left out.", "known_error": "It usually reads low, and it failed its check on films. For about 55 bulk oxide glasses at room temperature, it gave a median 0.8 of the measured value, and 0.65 to 1.1 for eight in ten. About a quarter of those were measured as diffusivities, which we multiplied by our own heat capacities. For 19 oxide and nitride films the median was 0.8 too, but that range was 0.5 to 1.6, and it predicted the changes between one laboratory's films no better than assuming none. In–Zn and In–Ga–Zn oxides read 0.45 to 0.75, and no oxide of Hf or Zr could be checked. Other temperatures are nearly unchecked, and the cold values can be much lower still, as Si₃N₄'s was at 100 K.", "at_300_k_w_per_m_k": 1.23, "along_x_y_and_z_at_300_k_w_per_m_k": [1.25, 1.28, 1.18], "by_temperature_w_per_m_k": {"100 K": 0.515, "150 K": 0.785, "200 K": 0.985, "250 K": 1.13, "300 K": 1.23, "400 K": 1.36, "500 K": 1.44, "600 K": 1.48}}, "dielectric_response": {"method": "Perturbation theory in r²SCAN+rVV10 by our DFT code, on a shifted 2×2×2 mesh, with the ions' part from the harmonic modes at Γ. One soft mode can dominate that part in a cell.", "known_error": "These weren't themselves checked against measurements. In 356 oxide cells both constants were a median 2% above those of a method in VASP, whose static constant erred by about 25% against measured oxides. That one was 1.6 to 1.8 times too high for five of nine films with much La or Zr, and only 0.4 to 0.6 of the four highest measured constants, those of Nb₂O₅, SrTa₂O₆, LaLuO₃ and a bismuth borate.", "electronic_dielectric_constant": 3.19, "static_dielectric_constant": 11.3, "mean_born_charges_e": {"Al": 2.79, "O": -2.0, "Sc": 3.52, "Si": 3.29}}, "run_times": ["r²SCAN+rVV10 relaxation, perturbation theory with a field and Allen–Feldman sums in our DFT code (102 atoms): 389 s on 16 vCPUs (AMD EPYC)."]}